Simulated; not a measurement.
{"material": "amorphous SiO₂/largely crystalline HfO₂ with an oxide layer of 50% Li and 50% Sn, at 3.6×10¹⁴ cations/cm²", "family": "thinner and thicker dipole layers between amorphous silica and largely crystalline hafnia", "design": {"dopant": "Sn", "codopant": "Li", "share": 50, "cations": 4}, "added_cations_1e14_per_cm2": {"Li": 1.81, "Sn": 1.81}, "method": "Learned potentials made this structure. NEP89 quenched the two films, and PET-MAD relaxed them, and then, with every mass set to 25 u, melted the middle of the stack at 5000 K, held it at 3200 K for 4.5 ps, cooled it to 1400 K in 9 ps and then to 100 K, and relaxed it. r²SCAN at 500 eV (PAW, Γ point, dipole correction) then relaxed it for up to 12 steps, towards 0.12 eV/Å. Atoms tagged 0 stayed where the potentials put them, and those tagged 2 moved as one body. The undoped stacks' and crystalline oxides' values were calculated beforehand in the DFT code, with the same PAW files. A threshold shift is the vacuum step of a blank, which is the same stack with a layer of HfO₂, less this stack's. The blank's layer has as many cations as this one. What HSE06 adds to the blank is taken from a blank with eight. No cell was tested for whether bonds still join the silica to the hafnia.", "check_against_measurements": "At this dose the method failed its check. With La, Al and Y, mean shifts from the blank were 0.165 V off, where predicting no shift gives 0.166, though the three came out in the measured order. From the stack with no layer, which wasn't the check's zero, they were 0.05 V off. The measured values were interpolated or scaled from other doses, and the other elements and quantities are unchecked at this one. No measured shift was compared for Li. No measured shift was compared for Sn.", "limits": "There is no silicon channel, gate metal or fixed charge, and the layer was put at the interface by hand. The potentials have no explicit long-range electrostatics. PET-MAD's energies favour large dipoles more than r²SCAN's do, so it probably exaggerates differences between layers. The slab's free faces can set its gap. The melt's height is fixed by an assumed volume for each oxide, which the added thickness mostly repeats.", "note": "This is one small glass. Its step scatters from glass to glass by 0.6 to 1.2 V, depending on the layer, so only the mean of many is a prediction. A state's shares are as the DFT code divides it among the atoms, and another division would give other shares.", "zero_of_the_shifts": "The blank only adds HfO₂ to HfO₂, which should shift nothing, yet its vacuum step lies 0.21 ± 0.05 V from that of the stack with no layer, for an unknown cause. So the zero of these shifts is unsure by about that much, and those from the blank were mostly more negative than the measured ones.", "threshold_shift_of_all_cells_V": {"mean": -0.306, "standard_error": 0.077, "cells": 124, "mean_from_the_stack_with_no_layer": -0.094}, "r2SCAN": {"vacuum_step_hafnia_less_silica_eV": -1.287, "slab_gap_eV": 3.04, "highest_filled_state_shares": {"O": 0.95, "Si": 0.0, "Hf": 0.05, "Sn": 0.0, "Li": 0.0}, "lowest_empty_state_shares": {"O": 0.58, "Si": 0.06, "Hf": 0.03, "Sn": 0.34, "Li": 0.0}, "threshold_shift_V": -0.16, "largest_force_left_eV_per_angstrom": 0.196, "dopants": {"Li": {"effective_coordination_number": 3.67, "oxygen_bond_angstrom": 1.973, "share_of_its_oxygens_on_Si": 0.0, "share_of_its_oxygens_on_Hf": 1.0}, "Sn": {"effective_coordination_number": 4.8, "oxygen_bond_angstrom": 2.017, "share_of_its_oxygens_on_Si": 0.5, "share_of_its_oxygens_on_Hf": 0.6}}, "Si_O_Si_bridges": 39, "oxygens_on_one_Si": 18, "O_O_bonds": 0}, "structure_from_the_learned_potentials": {"cell_angstrom": [10.5, 10.5, 27.0], "elements": "O Si O O O O Si O O O Si O O Si O O Si Si Si O O Si O O O Si Si O Si O O O Si O O Si Si O O Si O Si O Si O O O O Si Si O O Si O O Si O O Si O O O O O O O Si O O O Si O O O Hf O O O O O Hf O O Hf O O Hf O O O Hf O O O Hf O O O Hf O Hf O O O O O O O O O O O Hf O O Hf Hf Hf O O Hf O O Hf Hf Hf Hf Hf Hf Hf O O O Hf Hf Hf O O O O O O Hf O Sn O Sn O Li O Li O O", "tags": "010010001011001101110100101100110100100110001000000100100001011101101111112212221112112212212112212111222112122222112122222121222111111121111212111111111", "positions_angstrom": [[7.891, 5.193, 6.172], [9.397, 2.051, 10.307], [6.822, 0.282, 7.901], [1.609, 0.13, 7.852], [0.996, 8.42, 12.16], [0.536, 1.276, 5.73], [8.693, 3.921, 6.836], [8.406, 7.182, 7.873], [3.999, 2.755, 9.595], [0.491, 7.145, 7.765], [10.293, 4.643, 9.276], [7.903, 1.944, 9.679], [2.058, 3.404, 5.222], [9.74, 7.282, 8.812], [9.875, 6.065, 9.864], [6.892, 8.794, 9.879], [4.563, 2.6, 8.11], [2.35, 7.844, 11.45], [0.238, 4.64, 15.639], [5.48, 4.14, 12.202], [5.439, 8.671, 7.605], [8.122, 8.419, 10.928], [3.94, 5.146, 5.083], [1.858, 6.798, 5.492], [1.865, 1.512, 10.112], [4.308, 0.776, 5.782], [6.05, 3.485, 13.582], [10.27, 10.227, 14.167], [6.03, 9.64, 8.755], [7.02, 7.79, 5.699], [5.707, 10.041, 12.225], [2.67, 3.482, 11.755], [7.302, 1.797, 8.168], [9.418, 8.46, 9.874], [4.41, 7.724, 5.337], [0.564, 7.515, 6.169], [4.511, 10.192, 11.194], [9.622, 7.086, 5.541], [4.414, 2.258, 5.033], [0.439, 8.744, 13.693], [8.413, 9.634, 11.967], [1.221, 1.483, 8.654], [6.127, 2.892, 8.208], [3.434, 6.524, 5.819], [5.018, 3.654, 14.839], [3.928, 3.719, 7.156], [5.436, 10.142, 5.424], [4.317, 1.161, 7.373], [8.194, 6.815, 6.292], [3.628, 3.622, 5.567], [8.135, 2.38, 6.884], [3.056, 6.656, 12.489], [0.884, 2.815, 6.151], [3.536, 6.479, 7.429], [10.168, 1.278, 9.079], [1.424, 10.497, 6.23], [8.848, 4.271, 8.396], [2.868, 0.084, 5.494], [5.616, 8.594, 5.988], [1.401, 4.978, 8.818], [0.703, 9.109, 5.911], [3.427, 9.015, 11.389], [3.568, 1.224, 14.165], [4.858, 10.314, 9.627], [10.112, 3.799, 6.062], [3.871, 1.115, 11.63], [2.69, 6.058, 8.861], [1.507, 2.741, 7.667], [3.958, 5.481, 9.718], [7.954, 7.104, 11.917], [3.092, 2.237, 10.817], [2.15, 7.23, 9.951], [10.01, 6.483, 18.272], [3.657, 3.112, 17.063], [10.161, 0.697, 20.438], [8.414, 10.081, 20.151], [1.737, 8.49, 14.604], [6.662, 9.759, 21.962], [8.412, 7.357, 19.959], [8.409, 2.108, 19.951], [8.456, 6.338, 13.814], [1.359, 3.68, 14.979], [1.537, 1.087, 16.282], [4.91, 8.612, 21.54], [6.392, 8.547, 17.565], [5.309, 0.656, 16.204], [1.41, 8.613, 21.543], [1.41, 4.835, 20.153], [1.103, 5.941, 16.199], [4.91, 10.082, 20.148], [8.41, 3.358, 21.537], [9.825, 3.831, 16.809], [8.411, 4.832, 20.151], [9.727, 7.768, 14.046], [4.827, 7.222, 17.844], [3.162, 2.066, 21.907], [3.165, 7.317, 21.916], [4.642, 8.849, 14.431], [6.661, 5.946, 20.442], [3.361, 0.734, 18.364], [7.097, 10.215, 16.634], [9.323, 1.641, 11.857], [4.908, 4.834, 20.152], [6.657, 7.318, 21.91], [6.66, 2.066, 21.905], [6.567, 6.016, 18.166], [8.678, 1.165, 16.159], [4.907, 7.359, 19.956], [8.833, 9.065, 16.909], [4.908, 2.108, 19.951], [10.157, 2.065, 21.91], [1.41, 10.083, 20.15], [3.16, 0.697, 20.436], [1.407, 7.361, 19.961], [0.97, 9.032, 17.357], [8.634, 2.47, 17.735], [8.412, 8.611, 21.542], [2.755, 2.428, 15.432], [3.159, 9.759, 21.963], [1.407, 2.11, 19.953], [4.909, 3.358, 21.537], [10.162, 9.758, 21.966], [10.158, 7.316, 21.919], [6.306, 4.879, 16.063], [10.16, 5.948, 20.445], [8.501, 0.502, 13.26], [1.409, 3.361, 21.539], [6.662, 0.695, 20.435], [3.159, 5.949, 20.444], [5.255, 0.24, 14.06], [6.864, 0.935, 18.291], [7.198, 10.088, 14.614], [7.14, 4.613, 14.14], [3.428, 7.555, 14.948], [1.38, 7.162, 17.766], [4.919, 1.848, 17.835], [6.66, 4.507, 21.965], [3.129, 6.205, 18.393], [4.791, 6.224, 16.005], [6.78, 3.331, 17.248], [3.349, 8.211, 16.834], [10.16, 4.506, 21.967], [8.226, 7.294, 17.682], [3.158, 4.507, 21.967], [3.86, 5.016, 11.592], [9.803, 5.068, 14.38], [10.375, 10.46, 16.525], [10.091, 1.049, 18.285], [2.662, 10.012, 17.103], [6.652, 1.967, 13.476], [1.614, 1.781, 18.143], [10.222, 3.479, 10.367], [7.767, 6.425, 15.843]]}, "structure_after_r2SCAN": {"cell_angstrom": [10.5, 10.5, 27.0], "elements": "O Si O O O O Si O O O Si O O Si O O Si Si Si O O Si O O O Si Si O Si O O O Si O O Si Si O O Si O Si O Si O O O O Si Si O O Si O O Si O O Si O O O O O O O Si O O O Si O O O Hf O O O O O Hf O O Hf O O Hf O O O Hf O O O Hf O O O Hf O Hf O O O O O O O O O O O Hf O O Hf Hf Hf O O Hf O O Hf Hf Hf Hf Hf Hf Hf O O O Hf Hf Hf O O O O O O Hf O Sn O Sn O Li O Li O O", "tags": "010010001011001101110100101100110100100110001000000100100001011101101111112212221112112212212112212111222112122222112122222121222111111121111212111111111", "positions_angstrom": [[7.891, 5.193, 6.172], [9.438, 2.09, 10.226], [6.822, 0.282, 7.901], [1.609, 0.13, 7.852], [1.335, 8.469, 11.962], [0.536, 1.276, 5.73], [8.693, 3.921, 6.836], [8.406, 7.182, 7.873], [4.064, 2.553, 9.646], [0.491, 7.145, 7.765], [10.296, 4.672, 9.234], [7.914, 1.962, 9.68], [2.058, 3.404, 5.222], [9.74, 7.282, 8.812], [9.894, 6.083, 9.871], [6.951, 8.873, 9.866], [4.563, 2.6, 8.11], [2.629, 7.699, 11.355], [0.729, 4.797, 15.265], [5.805, 4.078, 11.933], [5.439, 8.671, 7.605], [8.236, 8.586, 10.869], [3.94, 5.146, 5.083], [1.858, 6.798, 5.492], [1.723, 1.722, 10.124], [4.308, 0.776, 5.782], [6.444, 3.525, 13.333], [10.729, 10.318, 13.968], [6.03, 9.64, 8.755], [7.02, 7.79, 5.699], [5.856, 10.363, 11.938], [2.946, 3.292, 11.89], [7.302, 1.797, 8.168], [9.501, 8.535, 9.792], [4.41, 7.724, 5.337], [0.564, 7.515, 6.169], [4.54, 10.089, 11.096], [9.622, 7.086, 5.541], [4.414, 2.258, 5.033], [0.809, 8.809, 13.489], [8.596, 9.792, 11.876], [1.221, 1.483, 8.654], [6.127, 2.892, 8.208], [3.434, 6.524, 5.819], [5.393, 3.792, 14.56], [3.928, 3.719, 7.156], [5.436, 10.142, 5.424], [4.317, 1.161, 7.373], [8.194, 6.815, 6.292], [3.628, 3.622, 5.567], [8.135, 2.38, 6.884], [3.225, 6.463, 12.403], [0.884, 2.815, 6.151], [3.536, 6.479, 7.429], [10.141, 1.298, 8.979], [1.424, 10.497, 6.23], [8.848, 4.271, 8.396], [2.868, 0.084, 5.494], [5.616, 8.594, 5.988], [1.385, 4.975, 8.742], [0.703, 9.109, 5.911], [3.93, 8.618, 11.323], [4.139, 1.441, 13.83], [4.785, 10.277, 9.525], [10.112, 3.799, 6.062], [3.433, 0.669, 11.515], [2.727, 5.963, 8.809], [1.507, 2.741, 7.667], [3.961, 5.258, 9.622], [8.099, 7.249, 11.81], [3.088, 2.066, 10.845], [2.29, 7.15, 9.878], [10.496, 6.635, 17.894], [4.102, 3.256, 16.758], [10.645, 0.877, 20.058], [8.897, 10.261, 19.771], [2.112, 8.524, 14.369], [7.145, 9.939, 21.583], [8.896, 7.538, 19.579], [8.892, 2.288, 19.572], [8.836, 6.416, 13.538], [1.871, 3.869, 14.604], [2.041, 1.255, 15.893], [5.394, 8.792, 21.16], [6.888, 8.668, 17.286], [5.723, 0.669, 15.971], [1.894, 8.793, 21.164], [1.893, 5.015, 19.774], [1.597, 6.098, 15.832], [5.394, 10.262, 19.768], [8.894, 3.539, 21.158], [10.312, 3.972, 16.42], [8.895, 5.013, 19.772], [10.048, 7.899, 13.823], [5.287, 7.374, 17.474], [3.645, 2.246, 21.527], [3.649, 7.498, 21.536], [4.959, 8.854, 14.044], [7.144, 6.126, 20.062], [3.818, 0.887, 18.002], [7.573, 10.315, 16.377], [9.552, 1.712, 11.773], [5.392, 5.014, 19.772], [7.141, 7.498, 21.531], [7.143, 2.247, 21.525], [7.026, 6.141, 17.799], [9.134, 1.279, 15.722], [5.39, 7.539, 19.576], [9.326, 9.193, 16.595], [5.392, 2.288, 19.572], [10.641, 2.245, 21.53], [1.894, 10.263, 19.771], [3.644, 0.877, 20.056], [1.891, 7.541, 19.581], [1.457, 9.214, 17.041], [9.105, 2.612, 17.336], [8.896, 8.791, 21.162], [3.269, 2.631, 15.068], [3.643, 9.939, 21.584], [1.891, 2.29, 19.574], [5.393, 3.539, 21.157], [10.646, 9.938, 21.587], [10.642, 7.496, 21.54], [6.736, 5.013, 15.757], [10.644, 6.129, 20.065], [8.876, 0.629, 13.228], [1.892, 3.541, 21.16], [7.146, 0.876, 20.056], [3.643, 6.129, 20.064], [5.645, 0.239, 13.857], [7.366, 1.117, 17.935], [7.544, 10.057, 14.393], [7.536, 4.685, 13.828], [3.79, 7.536, 14.617], [1.873, 7.336, 17.406], [5.379, 1.989, 17.486], [7.143, 4.687, 21.585], [3.607, 6.35, 18.026], [5.229, 6.339, 15.665], [7.247, 3.447, 16.882], [3.791, 8.322, 16.481], [10.643, 4.686, 21.588], [8.714, 7.426, 17.334], [3.642, 4.687, 21.587], [4.067, 4.827, 11.494], [10.274, 5.202, 14.02], [10.886, 10.613, 16.161], [10.547, 1.213, 17.881], [3.168, 10.165, 16.719], [7.087, 2.023, 13.355], [2.145, 1.982, 17.748], [10.232, 3.525, 10.323], [8.195, 6.53, 15.516]]}, "run_times": ["melt and quench of 2 cells with the learned potential PET-MAD, 64 runs (153 atoms): 2,410 to 6,810 s each on 4 vCPUs (AMD EPYC, Intel Xeon).", "r²SCAN relaxation, 128 runs (153 atoms): 100 to 807 s each on 16 vCPUs (AMD EPYC, Intel Xeon).", "HSE06 single point, 4 runs (153 atoms): 536 to 932 s each on 16 vCPUs (AMD EPYC, Intel Xeon)."]}